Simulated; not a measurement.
{"formula": "InN", "space_group": "P6_3mc", "property": "the optical frequencies, with the atoms that move in each", "method": {"name": "lattice dynamics at Γ, starting from the crystal as relaxed in r²SCAN+rVV10", "program": "our DFT code", "run_in": "r²SCAN+rVV10", "as_run": ["Our DFT code calculated the vibrations at Γ from displacements in r²SCAN+rVV10, for the relaxed crystal."], "in_general": "The harmonic frequencies at the zone centre of the primitive cell are calculated in the ground state's own method and magnetic order, for a metal or an insulator. They leave out the longitudinal shift, anharmonicity and the rest of the zone, so they can't show that a crystal is stable. Against 15 or more crystals' measurements, r²SCAN's and HSE06's highest frequency was typically 2 or 3% off, more if soft. Our DFT code gives the force constants, or VASP the forces on displaced atoms, from which our own scripts take them. The scripts impose the crystal's symmetry and the acoustic sum rule, and find the modes."}, "notes": ["Our DFT code calculated the vibrations at Γ from displacements in r²SCAN+rVV10, for the relaxed crystal."], "structure": {"cell": {"a": 3.538, "c": 5.706}, "sites": [["In", "2b", "1/3", "2/3", 0], ["N", "2b", "1/3", "2/3", 0.3794]], "relaxed_in": "r²SCAN+rVV10", "starting_structure": "a measured one from the Crystallography Open Database"}, "values": {"lowest_optical_vibration_at_Γ_in_cm⁻¹": 86, "highest_vibration_at_Γ_without_the_longitudinal_shift_in_cm⁻¹": 579}, "notes_on_the_results": {"notes": ["Optical vibrations at Γ in cm⁻¹, each with the element that has the largest share of its kinetic energy: 86 (×2, 92% In), 226 (99% In), 449 (89% N), 476 (×2, 89% N), 492 (×2, 92% N), 579 (99% N). In a polar crystal these are the transverse frequencies.", "Each element's frequency in cm⁻¹, if one of its atoms moved in every primitive cell, all in step, with the other atoms held, as a root mean square over sites and directions: In 172 and N 476. That leaves out the forces between an atom and its own copies, the nearest 3.5 Å away, so an atom that moved alone could be far faster. The root mean square of all the frequencies at Γ, with the three acoustic ones as zero, is 358 cm⁻¹."]}, "run_times": {"this_calculation": ["Our DFT code, r²SCAN+rVV10 finite-difference Γ-point phonons with their ground state (4 atoms, 4,332 k-points): 64 s on 16 vCPUs (Intel Xeon)."]}}